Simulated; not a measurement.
{"formula": "AgCuIn2Te4", "space_group": "I-42m", "property": "band gap under pressure", "method": {"name": "r²SCAN+rVV10, from cells of slightly less and more volume with the shape and atoms relaxed, at 0 K", "program": "dft", "known_error": "In our tests of r²SCAN on nine mostly stiff crystals without moments, the gap's dE/d ln V was on average 1.0 eV from the measured one and its dE/dP 7 meV per GPa, though a soft crystal's error per GPa can be many times that."}, "notes": ["The remaining notes are on the crystal's structure and ground state.", "The ground state's two gaps alone don't show whether spin–orbit coupling has inverted the bands.", "r²SCAN+rVV10 puts Cu's and Ag's filled d levels too high, so such a compound's gap is typically 0.6 to 1.1 eV too narrow, and can close.", "With spin–orbit coupling a gap in r²SCAN+rVV10 is usually too narrow, unless the bands are inverted, so it needn't be nearer the real one than the gap without."], "caution": "Some of these results are doubtful; see the notes after them.", "structure": {"cell": {"a": 6.332, "c": 12.583}, "sites": [["Ag", "2a", 0, 0, 0], ["Cu", "2b", 0, 0, 0.5], ["In", "4d", 0, 0.5, 0.25], ["Te", "8i", 0.2365, 0.2365, 0.3855]], "relaxed_in": "r²SCAN+rVV10", "starting_structure": "a calculated one from the Alexandria database"}, "values": {"gap_slope_with_pressure_meV_per_GPa": 57.6, "gap_slope_with_log_volume_eV": -2.81, "least_direct_gap_slope_with_log_volume_eV": -2.81, "hydrostatic_bulk_modulus_GPa": 48.8}, "ground_state": {"method": "r²SCAN+rVV10", "program": "dft", "energy_above_hull_meV_per_atom": 4, "band_gap_eV": 0.24, "band_gap_with_spin_orbit_eV": 0.06, "magnetic_order": "none"}, "notes_on_the_results": {"notes": ["With 1% less and more volume (steps of 0.01 in ln V), and the shape and atoms relaxed, the pressure changes by +0.50 and −0.48 GPa, which is a bulk modulus of 48.8 GPa. Each 1% of volume changes a by 0.33% and c by 0.34%.", "The r²SCAN+rVV10 gap changes by +29 meV when squeezed and by −28 meV when stretched, so dE/d ln V is −2.81 eV and dE/dP is 57.6 meV per GPa.", "The gap stays direct, so the least direct gap has nearly the same slope.", "Spin–orbit coupling more than halves the gap in r²SCAN+rVV10, so these values, which leave it out, may be far off."]}, "run_times": {"this_property": ["r²SCAN+rVV10 relaxation in a fixed cell, 5 runs (8 atoms, 147 k-points): from 7 s (1 step) to 11 s (3 steps) on 16 vCPUs (AMD EPYC), summing to 46 s.", "r²SCAN+rVV10 single point with band energies, 2 runs (8 atoms, 5×5×5 k-mesh, bands at 61 k-points): 25 s each on 4 vCPUs (AMD EPYC).", "r²SCAN+rVV10 single point with band energies (8 atoms, 5×5×5 k-mesh, bands at 61 k-points): 13 s on 16 vCPUs (AMD EPYC).", "Together these used 19 vCPU-minutes."]}}